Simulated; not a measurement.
{"formula": "BaSiO3", "space_group": "R-3m", "property": "point defect", "of": {"defect": "Co on Si's site", "site": ["Si", "6c", 0, 0, 0.3806]}, "method": {"name": "r²SCAN supercell at one k-point, searched from several starting structures in PBEsol, relaxed in VASP, given its energies by single points in our DFT code, corrected for its size, and set against HSE06's band edges", "program": "VASP 6.6.1 for the supercells' structures, with our DFT code for their energies, our DFT code for the band edges and the permittivity, and pydefect 0.10.1 for the correction", "known_error": "Twenty-nine levels of Ti to Cu, nearly all in tetrahedral semiconductors, were 0.2 eV from measured ones on average, but both in gaps of over 3.5 eV were 0.8 too high; formation energies were 0.5 eV off for Schottky and Frenkel pairs, nearly all in halides, and a like calculation of neutral oxygen vacancies was 0.8 eV off. All those tests but the oxygen vacancies' had VASP's energies for the supercells, and not our DFT code's. The cells weren't relaxed again in our DFT code, which would usually change the energies only slightly. A capture's relaxation and emission peak are more sensitive to that."}, "notes": ["Where Co has a partly filled d or f shell, its levels are less sure, since r²SCAN misplaces such a shell.", "The remaining notes are on the crystal's structure and ground state.", "A real form can lie above another if it is made at high pressure or temperature. DFT can also misrank two forms, as r²SCAN puts rutile above anatase, and hcp Co above bcc.", "The gap in r²SCAN is typically 20 to 30% too narrow, by our tests."], "caution": "Some of these results are doubtful; see the notes after them.", "values": {"host_band_gap_eV": 5.31, "stable_charges": [0, -1, -2, -3], "transition_levels": [{"charges": "0/-1", "above_valence_band_eV": 1.07, "below_conduction_band_eV": 4.24}, {"charges": "-1/-2", "above_valence_band_eV": 2.7, "below_conduction_band_eV": 2.61}, {"charges": "-2/-3", "above_valence_band_eV": 4.53, "below_conduction_band_eV": 0.78}], "formation_energy_with_fermi_level_at_valence_band_top_eV": {"+1": -0.01, "0": -0.83, "-1": 0.24, "-2": 2.94, "-3": 7.47}, "formation_energy_with_fermi_level_in_mid_gap_eV": -2.41, "growth_for_these_energies": {"favours_the_defect": "most", "chemical_potentials_from_elements_at_0_K_eV": {"Co": -1.72, "Si": -7.19}, "in_equilibrium_with": ["the phases into which the crystal would decompose, in its place", "O₂ gas at 1000 K and 1 bar", "solid Ba₂SiO₄ from the Materials Project", "solid Ba₂Si₃O₈ from the Materials Project", "solid Co₃O₄ from the Materials Project"]}, "unpaired_electrons": {"0": 1, "-1": 0, "-2": 3, "-3": 2}, "capture_of_a_carrier": {"charge_before": 0, "captures": "electron", "zero_phonon_line_eV": 4.24, "relaxation_energy_eV": 0.72, "mean_phonon_energy_meV": 80, "huang_rhys_factor": 8.9, "classical_barrier_to_nonradiative_capture_eV": 4.33, "emission_peak_if_radiative_eV": 3.52, "emission_width_at_300_K_eV": 0.59}}, "structure": {"cell": {"a": 5.552, "c": 19.967}, "sites": [["Ba", "3a", 0, 0, 0], ["Ba", "6c", 0, 0, 0.2135], ["Si", "3b", 0, 0, 0.5], ["Si", "6c", 0, 0, 0.3806], ["O", "9e", 0.5, 0, 0], ["O", "18h", 0.1413, 0.8587, 0.5583]], "relaxed_in": "r²SCAN", "starting_structure": "a calculated one from the Materials Project"}, "ground_state": {"method": "r²SCAN", "program": "our DFT code", "energy_above_hull_meV_per_atom": 256, "magnetic_order": "none"}, "notes_on_the_results": {"notes": ["Its formation energy is below zero at every Fermi level, so either the crystal takes up this defect in bulk, or a competing phase that would limit it isn't listed.", "Charges from +3 to −3 were calculated, in a supercell of 90 atoms whose images lie 10.8 Å apart. There, at one mean-value k-point, away from Γ, VASP relaxed 34 defect structures with PBEsol, and then, with r²SCAN, the best at each charge that the defect held. A relaxation stops, often at its first step in the second functional, once it is predicted to gain under 4 meV more in the first or 8 meV in the second, and that gain is counted. One that runs out of steps may have up to 50 meV left. The size correction (after Kumagai and Oba) uses a static permittivity of 17 to 27 by axis. Of two sites it is on the one that is lowest at a charge of −1, by 0.60 eV in PBEsol. Its other charges were started only there, and on another site its levels may differ.", "Aligned by the mean electrostatic potential, HSE06's valence-band top lies 0.88 eV below r²SCAN's, and its conduction-band bottom 0.17 eV above r²SCAN's, whose gap is 4.26 eV with the supercell's settings. Unless it is said below, a deep level stays put while those edges move, so its depth changes by that edge's shift.", "The formation energies and levels are from single points in our DFT code with r²SCAN, at the same k-point, on the structures that VASP relaxed: the perfect cell's and the defect's at charges of +1, 0, −1, −2 and −3. The elements' energies are our DFT code's too, as the chemical potentials are. The structures, the spins, the orbitals that decide which states count and the relaxation that follows a capture are VASP's. So are r²SCAN's own gap and band edges above, and the energy by which the perfect crystal traps a carrier, which therefore compares only roughly with the energies here. Any other structure's energy is VASP's, plus the two codes' difference at the nearest of those charges.", "At a charge of −1, it has 6 O at 1.88 to 2.08 Å, where Si had 6 O at 1.83 to 1.86 Å. At a charge of −2, with three unpaired electrons and 88% of the atoms' spin on one Co, it has 6 O at 2.07 to 2.11 Å and 1 Si at 2.44 Å, where Si had 6 O at 1.83 to 1.86 Å and 1 Si at 2.38 Å. At a charge of 0, with one unpaired electron and 71% of the atoms' spin on one Co, it has 6 O at 1.84 to 2.05 Å, where Si had 6 O at 1.83 to 1.86 Å. At a charge of −3, with two unpaired electrons and 91% of the atoms' spin on one Co, it has 6 O at 2.10 to 2.18 Å and 1 Si at 2.48 Å, where Si had 6 O at 1.83 to 1.86 Å and 1 Si at 2.38 Å.", "These energies put the crystal 236 meV per atom above its competing phases of other formulas, so it is taken as level with them, which narrows the chemical potentials' range or fixes them.", "At a charge of 0 the defect can capture an electron from the conduction-band bottom, which frees 4.24 eV. The atoms then move, by 1.2 amu^½ Å in mass-weighted distance, and give 0.72 eV to phonons, so the emission peaks at 3.52 eV. Of that relaxation, 0.41 eV is the correction for the cell's size, mostly for the ions' polarisation beyond it. The motion and its forces are only those within the cell. By the forces that set off that motion, the phonons' mean energy is 80 meV, and so the Huang–Rhys factor is 8.9. That makes the band 0.56 eV wide at half its height in the cold, and 0.59 eV at 300 K. The two states' parabolas cross 4.3 eV up, which is the classical barrier to capture without light. Any error in HSE06's gap passes into these energies. Stiff modes rule the phonons' mean energy, so the Huang–Rhys factor is a lower bound. This isn't the light of a transition within Co's own d or f shells, which wasn't calculated. The electron is taken from its band's edge, though by this method it first traps itself in this crystal, by 1.12 eV, which would lower the zero-phonon line by as much. In our tests in GaN, this method's emission peaks were 0.15 to 0.9 eV too low.", "O₂ is taken as no richer than at 1000 K and 1 bar, and all else is at 0 K. With the Fermi level less than 5.07 eV below the conduction-band bottom its energy is below zero, so it would form until it had pushed the Fermi level back. No growth is in equilibrium with so unstable a crystal. Its own atoms' chemical potentials are on average 0.24 eV higher than those that are used, and one element's may be many times that, which would shift the formation energies, but not the levels.", "At a charge of +1, where it isn't stable, the last carriers may be the band's own, which only so small a cell holds near the defect. By this method, the last electron at a charge of −3 is bound hardly more deeply, if at all, than one that traps itself in the perfect crystal, which gains 1.12 eV with its self-interaction avoided. So it may belong or pass to the host, and that charge may not be stable. Only the nearest neighbours are listed, so longer bonds may be left out. HSE06 often makes so wide a gap too narrow, by a few tenths of an eV or, in the widest, by over 2 eV, so levels may lie further from one edge or both than is given, and one just inside the true gap may be missed. The edges' error also passes into the formation energies of charged states, and of those with a shallow or localised carrier.", "The remaining notes are on the crystal's structure and ground state.", "The crystal lies 256 meV per atom above another structure of this formula, one from the Materials Project in space group C2/c."]}, "run_times": {"this_property": ["Our DFT code, r²SCAN single point (15 atoms, 4×4×4 k-mesh): 9 s on 4 vCPUs (AMD EPYC).", "Our DFT code, HSE06 single point with band energies (15 atoms, 36 k-points, bands at 1 k-point): 25 s on 16 vCPUs (AMD EPYC).", "Our DFT code, r²SCAN single point with band energies (15 atoms, 128 k-points, bands at 4 k-points): 8 s on 4 vCPUs (AMD EPYC).", "Our DFT code, r²SCAN DFPT Γ-point phonons, permittivity and Born charges with their ground state (15 atoms, 4×4×4 k-mesh, further k-points of its own for the field's response): 27 s on 16 vCPUs (AMD EPYC).", "pydefect, finite-size charge corrections, 41 runs: 2 to 4 s each on 4 vCPUs, summing to 1.9 min.", "Our DFT code, r²SCAN single point, 6 runs (90 atoms, 1 k-point): from 25 s (charged cell) to 99 s (spin-polarised, charged cell) on 4 vCPUs (Intel Xeon), summing to 6.0 min.", "Its runs, timed or not, include those on the perfect crystal, and any on an element, but not those behind its hull of competing phases."]}}